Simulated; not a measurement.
{"formula": "CaNiCuGa", "space_group": "R3m", "property": "Bader charges", "method": {"name": "r²SCAN, with Bader's analysis of the density", "program": "our DFT code", "known_error": "In our tests on over 100 crystals, our DFT code's and VASP's mean charges of an element differed by 0.01 e in the median, and by about 0.3 e at most, in perchlorates, where our DFT code's match a calculation with all the electrons."}, "notes": ["A Bader charge is not an oxidation state: in a salt it's usually smaller, and in an alloy it also counts how the atoms share the space.", "Our own script averages the atoms' charges, and gives any maximum of the density on a bond between two like atoms of a non-metal or metalloid to those atoms.", "Electrons between the atoms, as in an electride, count as an atom's unless the density has a maximum there."], "values": {"mean_charges_e": {"Ca": 1.39, "Ni": -0.7, "Cu": -0.51, "Ga": -0.19}, "mean_basin_volumes_Å3": {"Ca": 15.1, "Ni": 19.2, "Cu": 18.8, "Ga": 20.3}}, "structure": {"cell": {"a": 4.147, "c": 14.772}, "sites": [["Ca", "3a", 0, 0, 0], ["Ni", "3a", 0, 0, 0.1884], ["Cu", "3a", 0, 0, 0.8094], ["Ga", "3a", 0, 0, 0.5088]], "relaxed_in": "r²SCAN", "starting_structure": "a calculated one from the Alexandria database"}, "ground_state": {"method": "r²SCAN", "program": "our DFT code", "energy_above_hull_meV_per_atom": 48, "magnetic_order": "none"}, "run_times": {"this_property": ["Our DFT code, r²SCAN single point with Bader charges (4 atoms, 3,584 k-points): 47 s on 4 vCPUs (AMD EPYC)."]}}